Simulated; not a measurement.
{"material": "amorphous Ta₅₁Nb₄₀Bi₉ oxide", "family": "optical oxide films and glasses", "design": {"base": "Ta", "second": "Nb", "second_percent": 40, "third": "Bi", "third_percent": 9, "fourth": null, "fourth_percent": 0}, "nominal_atomic_percent": {"Bi": 2.64, "Nb": 11.73, "O": 70.67, "Ta": 14.96}, "method": "One cell of this glass, which learned potentials quenched from the melt and DFT then relaxed. One cell's values scatter about the glass's. Springs kept the hot anions from pairing. So fast a quench leaves more disorder than a real glass has, and the composition may really crystallise or unmix. VASP then calculated the cells in r²SCAN+rVV10 at one k-point, without spin. A cell counts as relaxed if no force is over 0.15 eV/Å. A learned potential proposes how the ions follow a strain or a field, and directions in which it slides are pinned. That can leave one cell's modulus a fifth too high. The moduli are Voigt's averages, an upper bound. Neighbours are counted within 1.32 times the cation's usual distance to its three nearest anions, and their means are over the cations. The mean bond length averages each kind of bond's median. The formation energy is from the elements' crystals and molecules, whose runs had their own cutoff and k-meshes, with no correction. The electrons' responses are plain r²SCAN's. The spectrum is of independent electrons on a finer mesh, with the empty bands raised by HSE06's shift. Tauc's line is fitted where α is 30,000 to 200,000 per cm, and no gap is given where it ends well below the cells' lowest transitions. The index is at 633 nm, from ε∞ in a finite field, with that spectrum's dispersion.", "check_against_measurements": {"summary": "Against measurements on dense films and bulk glasses of oxides and oxynitrides, this method's mean error, and its root-mean-square error in a change, were: density 1% low and 5% (45 cases); Young's modulus 18% low and 21% (29 cases); index 1% high and 3% (34 cases); dielectric constant κ 3% low and 37% (76 cases); Tauc gap 13% low and 23% (31 cases, and 1 with no value). Over amorphous materials of all sorts, they were 1% high and 2% for 50 bond lengths, and 1% high and 13% for 53 coordination numbers. No formation energy or thermal conductivity was compared.", "properties": {"density": {"bar": "met", "least_change_taken_as_resolved": "12%"}, "Young's modulus": {"bar": "missed, with an error in a change of 21% (23% among films), against a bar of 11% and 64% for predicting no change", "least_change_taken_as_resolved": "26%"}, "refractive index": {"bar": "missed, with an error in a change of 4.1% among films, against a bar of 3.5% and 19% for predicting no change", "least_change_taken_as_resolved": "7%"}, "dielectric constant κ": {"bar": "missed, with an error in a change of 37% (45% among films), against a bar of 15% and 90% for predicting no change", "least_change_taken_as_resolved": "57%"}, "Tauc gap": {"bar": "missed, with an error in a change of 23%, against a bar of 9% and 39% for predicting no change", "least_change_taken_as_resolved": "26%"}, "mean bond length": {"bar": "missed, with an error in a change of 2.7% among films, against a bar of 2% and 22% for predicting no change", "least_change_taken_as_resolved": "4%"}, "mean coordination number": {"bar": "missed, with an error in a change of 13% (15% among films), against a bar of 10% and 69% for predicting no change", "least_change_taken_as_resolved": "17%"}}}, "atoms_in_the_cell": {"Bi": 3, "Nb": 12, "O": 72, "Ta": 15}, "density_g_per_cm3": 6.155, "youngs_modulus_gpa": 70.386, "mean_coordination": 5.633, "mean_bond_length_angstrom": 1.997, "formation_energy_ev_per_atom": -2.824, "static_dielectric_constant": 22.765, "refractive_index": 2.144, "tauc_gap_ev": 4.044, "bulk_modulus_gpa": 56.965, "shear_modulus_gpa": 27.196, "electronic_dielectric_constant": 4.371, "hse06_gap_between_levels_at_gamma_ev": 3.908, "failures": [], "structure_from_the_learned_potential": {"cubic_cell_side_angstrom": 11.498, "positions_angstrom": {"Bi": [[0.485, 9.692, 2.88], [7.002, 10.957, 5.302], [6.687, 6.349, 0.203]], "Nb": [[3.36, 9.497, 9.713], [0.107, 1.766, 9.009], [0.405, 6.468, 5.385], [0.372, 9.65, 7.569], [3.781, 6.681, 6.967], [5.776, 7.158, 4.054], [0.712, 3.551, 0.487], [7.458, 0.938, 0.98], [4.036, 4.05, 0.292], [9.096, 3.746, 11.048], [5.279, 3.027, 5.824], [8.756, 9.308, 0.735]], "O": [[8.93, 0.34, 6.052], [10.034, 9.894, 7.875], [7.416, 8.616, 6.55], [4.883, 5.12, 6.954], [6.175, 4.059, 4.464], [3.846, 2.072, 1.052], [1.579, 7.667, 1.708], [2.988, 0.263, 2.533], [4.242, 6.787, 2.927], [9.75, 9.126, 10.458], [4.777, 1.358, 8.795], [0.601, 7.733, 4.166], [11.481, 7.061, 9.551], [1.867, 0.955, 8.648], [8.875, 2.074, 0.749], [10.631, 2.325, 4.633], [2.678, 6.181, 8.557], [6.807, 8.829, 0.89], [5.423, 4.122, 1.538], [0.594, 11.061, 6.387], [1.003, 4.912, 10.74], [3.82, 5.941, 0.313], [10.559, 4.233, 1.26], [4.716, 7.627, 5.557], [6.499, 1.667, 10.96], [8.392, 11.029, 11.18], [9.86, 5.28, 10.335], [5.608, 4.796, 10.206], [7.11, 6.417, 5.13], [8.81, 3.806, 3.231], [10.937, 1.829, 7.343], [10.774, 11.098, 4.063], [2.388, 6.232, 5.848], [6.218, 3.313, 7.786], [3.165, 11.05, 10.88], [10.104, 9.227, 1.934], [0.142, 5.478, 7.237], [9.275, 7.421, 8.136], [4.14, 9.186, 1.769], [3.563, 3.309, 10.097], [1.569, 9.729, 8.992], [7.933, 5.326, 7.354], [3.846, 8.56, 7.918], [6.408, 8.837, 3.628], [4.281, 2.365, 4.187], [5.196, 9.885, 9.538], [3.578, 2.769, 6.76], [7.636, 6.321, 9.758], [0.106, 4.955, 4.15], [2.365, 4.1, 1.227], [7.808, 10.816, 2.05], [7.816, 0.596, 8.636], [10.775, 2.881, 10.412], [8.763, 7.38, 0.306], [5.509, 0.065, 1.122], [5.631, 10.492, 6.824], [10.606, 0.285, 9.571], [6.612, 2.045, 2.407], [7.84, 4.549, 0.778], [9.941, 6.842, 5.475], [3.262, 8.226, 10.958], [0.872, 10.931, 1.052], [1.403, 3.464, 8.611], [0.542, 2.574, 2.316], [1.383, 1.867, 11.228], [7.946, 3.341, 9.634], [6.837, 6.031, 2.672], [6.246, 1.525, 5.854], [5.762, 7.042, 8.141], [5.421, 11.251, 3.608], [7.543, 9.437, 8.972], [0.646, 8.102, 6.74]], "Ta": [[6.411, 5.242, 8.522], [9.597, 7.136, 9.922], [0.989, 5.525, 8.883], [8.392, 6.952, 6.465], [5.942, 9.04, 7.936], [4.583, 1.31, 2.697], [10.756, 3.583, 3.225], [5.802, 9.966, 2.073], [6.575, 1.893, 9.109], [3.294, 7.467, 1.364], [7.022, 4.145, 2.744], [10.634, 0.676, 5.559], [2.298, 0.505, 0.714], [3.097, 2.361, 8.526], [8.967, 10.644, 9.293]]}}, "structure_relaxed_by_dft": {"cubic_cell_side_angstrom": 11.48, "positions_angstrom": {"Bi": [[0.506, 9.667, 2.873], [6.998, 10.894, 5.279], [6.658, 6.345, 0.219]], "Nb": [[3.353, 9.492, 9.726], [0.118, 1.741, 9.0], [0.397, 6.46, 5.377], [0.355, 9.618, 7.576], [3.775, 6.687, 6.975], [5.755, 7.134, 4.041], [0.737, 3.555, 0.461], [7.463, 0.935, 0.991], [4.066, 4.028, 0.261], [9.104, 3.755, 11.039], [5.292, 3.017, 5.801], [8.736, 9.296, 0.771]], "O": [[8.903, 0.328, 6.021], [9.996, 9.885, 7.863], [7.417, 8.66, 6.525], [4.886, 5.12, 6.973], [6.205, 4.061, 4.463], [3.841, 2.069, 1.022], [1.55, 7.657, 1.705], [2.961, 0.281, 2.531], [4.211, 6.737, 2.932], [9.736, 9.127, 10.473], [4.771, 1.361, 8.793], [0.58, 7.757, 4.181], [11.453, 7.092, 9.519], [1.87, 0.935, 8.62], [8.882, 2.071, 0.763], [10.661, 2.309, 4.611], [2.641, 6.175, 8.547], [6.791, 8.816, 0.878], [5.45, 4.102, 1.524], [0.582, 11.009, 6.372], [1.004, 4.934, 10.714], [3.848, 5.919, 0.314], [10.556, 4.215, 1.235], [4.707, 7.615, 5.549], [6.504, 1.675, 10.962], [8.374, 11.016, 11.196], [9.862, 5.28, 10.299], [5.62, 4.766, 10.197], [7.075, 6.413, 5.146], [8.828, 3.779, 3.217], [10.909, 1.782, 7.338], [10.758, 11.065, 4.038], [2.381, 6.239, 5.845], [6.226, 3.306, 7.761], [3.103, 11.006, 10.93], [10.066, 9.173, 1.982], [0.116, 5.454, 7.197], [9.241, 7.434, 8.125], [4.12, 9.154, 1.777], [3.552, 3.331, 10.049], [1.581, 9.694, 8.979], [7.953, 5.304, 7.344], [3.852, 8.518, 7.921], [6.389, 8.822, 3.628], [4.285, 2.397, 4.161], [5.164, 9.924, 9.507], [3.587, 2.754, 6.728], [7.633, 6.315, 9.75], [0.128, 4.959, 4.108], [2.382, 4.095, 1.206], [7.787, 10.789, 2.086], [7.807, 0.594, 8.635], [10.752, 2.881, 10.379], [8.749, 7.362, 0.323], [5.51, 0.073, 1.12], [5.59, 10.491, 6.809], [10.595, 0.264, 9.582], [6.619, 2.05, 2.421], [7.857, 4.564, 0.791], [9.911, 6.836, 5.455], [3.298, 8.197, 10.959], [0.763, 10.992, 1.06], [1.386, 3.454, 8.584], [0.585, 2.55, 2.267], [1.383, 1.884, 11.137], [7.934, 3.353, 9.627], [6.835, 6.031, 2.677], [6.246, 1.515, 5.824], [5.809, 7.042, 8.105], [5.382, 11.244, 3.599], [7.516, 9.416, 8.996], [0.617, 8.067, 6.744]], "Ta": [[6.427, 5.222, 8.495], [9.561, 7.146, 9.922], [0.948, 5.528, 8.861], [8.374, 6.957, 6.464], [5.939, 9.041, 7.922], [4.579, 1.319, 2.681], [10.772, 3.567, 3.204], [5.784, 9.947, 2.081], [6.566, 1.898, 9.102], [3.275, 7.432, 1.368], [7.038, 4.128, 2.73], [10.616, 0.658, 5.544], [2.233, 0.532, 0.739], [3.085, 2.359, 8.491], [8.953, 10.625, 9.301]]}}, "run_times": ["melt and quench on the learned potential PET-MAD-S 1.6 (with VASP's single points, to correct its pressure), 6 runs (102 to 103 atoms): 4,488 to 7,543 s each on 4 vCPUs (AMD EPYC, Intel Xeon).", "r²SCAN+rVV10 relaxation in VASP, 6 runs (102 to 103 atoms): 496 to 1,400 s each on 16 vCPUs (AMD EPYC, Intel Xeon).", "r²SCAN response to a field in VASP, 4 runs (102 to 103 atoms): 3,096 to 4,299 s each on 16 vCPUs (AMD EPYC).", "r²SCAN response to a field in VASP (again, by damped steps, as the Born charges had missed their sum rule) (102 atoms): 2,459 s on 16 vCPUs (Intel Xeon).", "r²SCAN+rVV10 force constants in VASP, 4 runs (102 to 103 atoms): 548 to 1,345 s each on 16 vCPUs (AMD EPYC, Intel Xeon).", "r²SCAN+rVV10 elastic constants in VASP, 6 runs (102 to 103 atoms): 1,504 to 2,594 s each on 16 vCPUs (AMD EPYC, Intel Xeon).", "HSE06 levels in VASP, 4 runs (102 to 103 atoms): 269 to 387 s each on 16 vCPUs (AMD EPYC, Intel Xeon).", "r²SCAN optical spectrum in VASP, 4 runs (102 to 103 atoms): 735 to 1,758 s each on 16 vCPUs (AMD EPYC, Intel Xeon)."]}